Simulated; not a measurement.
{"formula": "Na2ErYSe4", "space_group": "P2/m", "property": "relaxed structure and formation energy", "method": {"name": "r²SCAN+rVV10", "program": "our DFT code"}, "notes": ["A learned potential took the relaxation's first steps, and DFT finished it. No distortion of lower symmetry was looked for, except any that an order of spins or orbitals brings, so the crystal may be unstable against one.", "The hull is built from a list of measured and predicted phases of these elements, in the same method. Most of those were relaxed by a learned potential and then loosely by DFT, which in a few left the potential's cell as it was.", "A label such as Na1 counts that element's sites, in the structure's order.", "The formation energy is relative to bcc Na, hcp Er (taken without spin, though weak 5d moments would lower that metal by about 20 meV per atom in r²SCAN with 4f frozen), hcp Y (ferromagnetic in r²SCAN+rVV10, unlike the real metal; the moments lower that metal by about 40 meV per Y atom) and trigonal Se.", "Our list of phases has no other structure of this formula, so none was compared.", "Er is calculated as trivalent, with its 4f electrons held in the core, so their moment and levels are left out. Its PAW file is pslibrary's, regenerated with an added f projector that was set by agreement with VASP.", "Holding 4f in the core leaves false steps in formation energy from one lanthanide to the next. The energy above the hull mostly cancels these steps. A frozen 4f shell overstates the lanthanides' contraction. In our r²SCAN tests against measured cells, insulators' volumes were typically 2% too large with Pr or Nd and 1 to 2% too small with Dy to Tm, against 0.5% too large with Y, La or Lu.", "The gap in r²SCAN+rVV10 is usually too narrow, but the 4f levels that are left out, above all Pr's and Tb's, can really lie inside a wide gap, and make the real one narrower still."], "structure": {"cell": {"a": 7.085, "b": 4.09, "c": 7.258, "beta": 108.98}, "sites": [["Na", "1a", 0, 0, 0], ["Na", "1e", 0.5, 0.5, 0], ["Er", "1f", 0, 0.5, 0.5], ["Y", "1g", 0.5, 0, 0.5], ["Se", "2m", 0.2413, 0, 0.7313], ["Se", "2n", 0.2533, 0.5, 0.2674]], "relaxed_in": "r²SCAN+rVV10", "before_relaxation": {"source": "a calculated one from the Alexandria database", "space_group": "P2/m", "cell": {"a": 7.153, "b": 4.13, "c": 7.405, "beta": 108.78}, "sites": [["Na", "1a", 0, 0, 0], ["Na", "1e", 0.5, 0.5, 0], ["Er", "1f", 0, 0.5, 0.5], ["Y", "1g", 0.5, 0, 0.5], ["Se", "2m", 0.2406, 0, 0.7281], ["Se", "2n", 0.2548, 0.5, 0.2708]]}}, "values": {"formation_energy_eV_per_atom": -1.992, "energy_above_hull_meV_per_atom": 0, "band_gap_eV": 2.21, "gap_is_direct": true, "least_direct_gap_eV": 2.21, "density_g_per_cm3": 5.16, "volume_Å3_per_atom": 24.86, "magnetic_order_without_4f_moments": "none", "dimensions_of_bonding": 3, "is_polar": false, "nearest_neighbours_Å": {"Er–Se": 2.84, "Y–Se": 2.86, "Na–Se": 2.98}, "neighbours": {"Na1": "6 Se at 2.98 Å [NaSe₆ octahedron, angles 86 to 94°]", "Na2": "6 Se at 3.00 Å [NaSe₆ octahedron, angles 86 to 94°]", "Er": "6 Se at 2.84 Å [ErSe₆ octahedron]", "Y": "6 Se at 2.86 Å [YSe₆ octahedron]", "Se1": "2 Er at 2.84 Å, 1 Y at 2.86 Å and 3 Na (1 at 2.98 and 2 at 3.00 Å)", "Se2": "1 Er at 2.84 Å, 2 Y at 2.86 Å and 3 Na (2 at 2.98 and 1 at 3.00 Å)"}, "lowest_mixture_of_other_formulas": [{"formula": "NaErSe2", "space_group": "R-3m", "share_of_atoms": 0.5, "formation_energy_eV_per_atom": -1.991, "structure_is_from": "the Materials Project"}, {"formula": "NaYSe2", "space_group": "R-3m", "share_of_atoms": 0.5, "formation_energy_eV_per_atom": -1.995, "structure_is_from": "the Materials Project"}], "energy_above_that_mixture_meV_per_atom": 0}, "notes_on_the_results": {"notes": ["Through its 6 Se, Na1 shares edges with 6 Na, 4 Er and 2 Y, and corners with 6 Y. Through its 6 Se, Na2 shares edges with 6 Na, 2 Er and 4 Y, and corners with 6 Er. Through its 6 Se, Er shares edges with 6 Na, 2 Er and 4 Y, and corners with 6 Na. Through its 6 Se, Y shares edges with 6 Na, 4 Er and 2 Y, and corners with 6 Na.", "No moments survive from a start with parallel spins.", "The band gap is direct, at Γ. The conduction bands are as low at the zone-boundary point k = (0.5, 0.5, −0.5), to within 0.01 eV. Here k is in the reciprocal axes of the conventional cell."], "on_the_method": {"known_error": "On compounds with a large volume per atom in our tests, it missed measured formation enthalpies by 0.06 eV per atom and volumes by 1.7% on average. Its competing phases and elements may have used any of our builds. Put on one zero, their energies agreed within 0.13 meV per atom in nine of ten, but about one magnetic run in fifty ended in another state."}}, "run_times": {"relaxation_and_ground_state": ["The learned potential PET-OMat, first guess at the structure, which DFT may not use (8 atoms): 6 s on 4 vCPUs (Intel Xeon).", "Our DFT code, r²SCAN+rVV10 single point, 2 runs (8 atoms): 18 s (54 k-points, spin-polarised) and 29 s (200 k-points) on 4 vCPUs (Intel Xeon).", "Our DFT code, r²SCAN+rVV10 relaxation (8 atoms, 54 k-points, 6 steps): 18 s on 4 vCPUs (Intel Xeon).", "Our DFT code, r²SCAN+rVV10 single point with band energies (8 atoms, 54 k-points, bands at 114 k-points): 12 s on 16 vCPUs (Intel Xeon).", "Our DFT code, r²SCAN+rVV10 single point with band energies (8 atoms, 54 k-points, bands at 10 k-points): 8 s on 4 vCPUs (Intel Xeon).", "Together these used 8.5 vCPU-minutes."]}}